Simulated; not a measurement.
{"formula": "HfZr3C3N", "space_group": "R3m", "property": "optical response and colour of a metal", "method": {"name": "r²SCAN", "program": "dft", "known_error": "In our tests on 21 metals, its reflectance near 633 nm missed the measured one by 4 percentage points in the median, but by 19 to 28 in copper, TiN and AuAl₂, and in an earlier test by 38 in VN."}, "notes": ["The spectrum is that of independent particles, without local fields or spin–orbit coupling. The free electrons' damping isn't calculated, but taken as 0.1 eV. The transitions between bands are smeared by 0.1 eV, and their lifetimes, which would smooth peaks and dips, are left out.", "A reflectance is a flat surface's at normal incidence, and the colour is that of its mirror reflection in daylight. They and ε are means over polarisations. The film is free-standing and has that mean ε, and the sunlight is AM1.5G. The sphere is far smaller than the wavelength, and a value for a range is a mean over photon energy. The dip is the lowest clear local minimum from 390 to 750 nm, and its place is only rough.", "The lowest plasmon is taken as the first energy at which ε₁ rises through zero with an ε₂ under 2, or under 5 if that zero is sharp. The strongest peak of energy loss can lie far higher. Over 8 eV ε₁ often grazes zero, so the plasmon can be many eV wide, and another zero could have counted. Its energy hasn't been tested against measurement."], "values": {"unscreened_plasma_energy_of_free_electrons_eV": 4.47, "least_unscreened_plasma_energy_over_polarisations_eV": 3.41, "polarisation_of_plasmon_and_onset": "across c", "lowest_plasmon_eV": 16.32, "interband_onset_eV": null, "reflectance_percent": {"450 nm": 37, "550 nm": 37, "633 nm": 30, "650 nm": 28}, "permittivity_at_633_nm": {"ε1": 7.2, "ε2": 6.4}, "dip_in_reflectance": {"wavelength_nm": 660, "reflectance_percent": 28}, "interband_ε2": {"0.5 eV": 30, "0.75 eV": 19, "1 eV": 10, "1.25 eV": 9.5, "1.5 eV": 7.5, "2 eV": 6.5, "3 eV": 10, "5 eV": 9.6}, "colour_CIELAB": {"L*": 66, "a*": -6, "b*": -2, "C*": 6}, "sunlight_absorbed_by_an_opaque_piece_percent": 56, "daylight_through_a_10_nm_film_percent": 40, "width_of_hyperbolic_range_eV": 0.0, "absorption_of_a_small_sphere_in_water_um2_per_um3": {"400 to 700 nm": 12, "700 to 1350 nm": 12}, "mean_interband_ε2_from_800_to_2500_nm": 14}, "structure": {"cell": {"a": 3.302, "c": 32.278}, "sites": [["Hf", "3a", 0, 0, 0], ["Zr", "3a", 0, 0, 0.2509], ["Zr", "3a", 0, 0, 0.4986], ["Zr", "3a", 0, 0, 0.7487], ["C", "3a", 0, 0, 0.1262], ["C", "3a", 0, 0, 0.3735], ["C", "3a", 0, 0, 0.6236], ["N", "3a", 0, 0, 0.8749]], "relaxed_in": "r²SCAN", "starting_structure": "a calculated one, made by putting other elements into a structure from the Materials Project or the Crystallography Open Database and relaxing it with the learned potential PET-OMat"}, "ground_state": {"method": "r²SCAN", "program": "dft", "energy_above_hull_meV_per_atom": 6, "magnetic_order": "none"}, "notes_on_the_results": {"notes": ["The free electrons' plasma energy is 4.47 eV (4.9 across c and 3.4 along c). The plasmon is given for light polarised across c, where the crystal conducts best. That polarisation's ε₁ first rises through zero at 1.38 eV, but with an ε₂ of 8.3 that is too damped to count as a plasmon. The lowest zero that is sharp, or has little loss, is the plasmon at 16.32 eV.", "Up to 8 eV, the mean ε₂ of the transitions between bands has local peaks of 29 at 0.6 eV and 11 at 2.5 eV. For light polarised across c, the ε₂ of the transitions between bands is already over 1 at 0.3 eV, the lowest energy that is looked at, so no onset is given. A clear window, in which it stays under 1 just above the plasmon, is looked for only where the plasmon lies under 5 eV.", "At 633 nm, depending on the polarisation, it reflects 29% across c and 31% along c, a contrast of 2 points.", "Between 0.5 and 5 eV, a small sphere of it in water absorbs with its most prominent peak at 1.44 eV, where its cross-section for each volume is 15 μm² per μm³ and ε is −1.1 + 9.5i for the polarisation that absorbs most. By 5 eV that cross-section has risen further, to 33. The sphere's plasmon needs ε₁ near −3.5 and a small ε₂.", "From 7.44 eV to 7.66 eV, ε₁ is negative for one polarisation and positive for another, and that is the widest of several such stretches. But to count as hyperbolic it has to be larger in size than ε₂ in both, and no such range is 0.05 eV wide. Within that stretch it comes nearest at 7.55 eV, where ε is −0.31 + 7.6i across c and 0.36 + 8.5i along c."]}, "run_times": {"this_property": ["r²SCAN single point with independent-particle optics (8 atoms, 675 k-points, 53 empty bands, k·p interpolation between the k-points): 8.8 min on 4 vCPUs (Intel Xeon)."]}}